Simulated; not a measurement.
{"material": "amorphous Ga₂₇Si₁₉Sb₈Te₄₆", "family": "selector and phase-change alloys", "design": {"base": "Te", "second": "Si", "second_percent": 19, "third": "Ga", "third_percent": 27, "fourth": "Sb", "fourth_percent": 8}, "nominal_atomic_percent": {"Ga": 27.0, "Sb": 8.0, "Si": 19.0, "Te": 46.0}, "method": "One cell of this glass, which learned potentials quenched from the melt and DFT then relaxed. One cell's values scatter about the glass's. The melts were cooled under a load, which was chosen to bring six trial glasses near their measured densities. So fast a quench leaves more disorder than a real glass has, and the composition may really crystallise or unmix. VASP then calculated the cells in r²SCAN+rVV10 at one k-point, without spin. A cell counts as relaxed if no force is over 0.15 eV/Å. A learned potential proposes how the ions follow a strain or a field, and directions in which it slides are pinned. That can leave one cell's modulus a fifth too high. The moduli are Voigt's averages, an upper bound. Neighbours are counted within 0.4 Å of the sum of their covalent radii but not across four-membered rings, and their means are over the atoms. The mean bond length averages each kind of bond's median. The formation energy is from the elements' crystals and molecules, whose runs had their own cutoff and k-meshes, with no correction. The electrons' responses are plain r²SCAN's. The spectrum is of independent electrons on a finer mesh, with the empty bands raised by HSE06's shift. Tauc's line is fitted where α is 100,000 to 400,000 per cm. The index is at 1550 nm, from that spectrum alone. The index leaves out the defects' absorption, below the Tauc gap or under 0.25 eV in r²SCAN. A nearly gapless cell's index can be a fifth from the others'.", "check_against_measurements": {"summary": "Against measurements on chalcogenide films and glasses, this method's mean error, and its root-mean-square error in a change, were: density 3% low and 4% (32 cases, and 1 with no value); Young's modulus 14% low and 20% (32 cases); index 7% high and 11% (18 cases); dielectric constant κ 4% high and 24% (8 cases, and 2 with no value); Tauc gap 22% low and 29% (27 cases). Over amorphous materials of all sorts, they were 1% high and 2% for 50 bond lengths, and 1% high and 13% for 53 coordination numbers. Between like materials the Tauc gap did no better than predicting no change. There were too few cases to judge dielectric constant κ. No formation energy or thermal conductivity was compared.", "properties": {"density": {"bar": "met", "least_change_taken_as_resolved": "10%"}, "Young's modulus": {"bar": "missed, with an error in a change of 20%, against a bar of 13% and 44% for predicting no change", "least_change_taken_as_resolved": "22%"}, "refractive index": {"bar": "missed, with an error in a change of 11%, against a bar of 3.5% and 22% for predicting no change", "least_change_taken_as_resolved": "13%"}, "mean bond length": {"bar": "missed, with an error in a change of 2.7% among films, against a bar of 2% and 22% for predicting no change", "least_change_taken_as_resolved": "4%"}, "mean coordination number": {"bar": "missed, with an error in a change of 13% (15% among films), against a bar of 10% and 69% for predicting no change", "least_change_taken_as_resolved": "17%"}}, "failed": {"Tauc gap, between like materials": "an error in a change of 29%, against a bar of 9% and 24% for predicting no change"}}, "atoms_in_the_cell": {"Ga": 26, "Sb": 8, "Si": 19, "Te": 45}, "density_g_per_cm3": 5.027, "youngs_modulus_gpa": 34.013, "mean_coordination": 3.245, "mean_bond_length_angstrom": 2.611, "formation_energy_ev_per_atom": -0.131, "refractive_index": 3.653, "tauc_gap_ev": 0.765, "bulk_modulus_gpa": 23.67, "shear_modulus_gpa": 13.492, "hse06_gap_between_levels_at_gamma_ev": 0.964, "failures": ["It gave no response to a field. Its Born charges missed their sum rule by over 0.1 e an atom, as a stalled run's can, and it is left out."], "structure_from_the_learned_potential": {"cubic_cell_side_angstrom": 14.408, "positions_angstrom": {"Ga": [[3.478, 7.298, 13.864], [9.865, 9.931, 1.177], [2.233, 13.396, 8.384], [12.98, 8.13, 2.864], [10.378, 1.218, 7.328], [0.803, 10.085, 10.843], [9.745, 8.354, 4.758], [12.777, 11.617, 14.339], [5.403, 12.794, 4.623], [10.599, 11.856, 7.424], [6.582, 2.165, 3.317], [12.888, 4.666, 14.287], [9.665, 3.156, 1.507], [4.436, 9.566, 6.366], [1.701, 4.248, 12.822], [10.194, 2.202, 10.463], [2.274, 6.526, 7.414], [11.587, 10.625, 10.764], [8.68, 8.637, 8.89], [6.384, 4.855, 0.431], [9.959, 5.163, 7.477], [9.08, 13.714, 11.359], [12.504, 8.171, 7.87], [12.512, 4.392, 9.596], [1.551, 11.54, 3.201], [4.328, 1.22, 6.658]], "Sb": [[7.345, 3.526, 12.65], [3.406, 13.158, 12.165], [13.869, 1.14, 13.411], [6.29, 10.342, 13.993], [4.599, 4.886, 5.026], [2.269, 1.682, 12.529], [4.979, 10.767, 11.437], [4.981, 3.123, 11.014]], "Si": [[2.554, 1.386, 3.181], [13.499, 2.674, 1.102], [9.5, 11.373, 11.552], [4.285, 3.801, 1.081], [4.204, 3.54, 7.235], [4.337, 2.961, 3.25], [2.183, 5.841, 5.036], [3.02, 12.548, 4.861], [1.922, 6.766, 1.249], [2.488, 0.369, 5.314], [3.496, 14.376, 1.483], [14.343, 13.39, 0.375], [8.238, 9.551, 12.44], [2.101, 4.495, 0.829], [2.216, 12.886, 0.104], [6.446, 1.398, 13.815], [2.339, 7.585, 3.478], [4.157, 1.702, 0.01], [1.035, 3.044, 2.349]], "Te": [[6.614, 10.941, 5.985], [2.252, 10.521, 0.902], [6.657, 13.645, 12.539], [7.048, 7.99, 10.814], [12.614, 5.62, 7.202], [2.06, 4.1, 8.439], [12.447, 1.792, 9.086], [12.143, 10.53, 2.295], [6.19, 4.117, 8.701], [2.304, 11.178, 6.855], [10.354, 4.645, 13.929], [1.009, 12.724, 10.698], [9.808, 8.107, 13.739], [8.213, 9.754, 3.157], [10.643, 13.705, 5.648], [4.457, 8.85, 3.82], [12.578, 12.247, 9.052], [14.196, 13.554, 2.878], [2.983, 8.843, 11.672], [9.396, 3.194, 5.97], [4.576, 14.281, 8.923], [8.44, 11.235, 8.869], [11.602, 9.815, 6.027], [0.538, 9.134, 4.351], [0.568, 0.389, 6.923], [7.825, 4.604, 2.772], [11.026, 8.14, 9.988], [11.684, 2.053, 2.73], [13.862, 5.258, 11.799], [13.261, 9.691, 12.55], [8.441, 0.733, 9.174], [0.256, 4.285, 4.433], [9.897, 4.812, 10.17], [11.229, 6.479, 3.725], [5.826, 7.588, 0.534], [6.688, 0.604, 5.507], [10.422, 1.066, 12.763], [8.044, 0.967, 1.408], [10.153, 12.193, 14.164], [0.542, 8.443, 8.702], [5.533, 12.966, 2.004], [8.308, 7.15, 6.741], [13.903, 7.138, 0.602], [4.516, 7.634, 8.057], [3.648, 5.591, 11.672]]}}, "structure_relaxed_by_dft": {"cubic_cell_side_angstrom": 14.412, "positions_angstrom": {"Ga": [[3.502, 7.239, 13.81], [9.818, 10.076, 1.32], [2.21, 13.312, 8.36], [12.98, 8.057, 2.987], [10.527, 1.257, 7.282], [0.779, 10.054, 10.807], [9.835, 8.174, 4.96], [12.802, 11.573, 0.038], [5.515, 12.762, 4.49], [10.477, 11.912, 7.368], [6.616, 2.107, 3.307], [12.839, 4.669, 0.001], [9.661, 3.257, 1.592], [4.66, 9.379, 6.089], [1.722, 4.23, 12.826], [10.285, 2.227, 10.466], [2.443, 6.326, 7.3], [11.56, 10.686, 10.85], [8.627, 8.797, 8.88], [6.297, 4.901, 0.496], [10.017, 5.134, 7.543], [9.231, 13.795, 11.269], [12.494, 8.228, 8.022], [12.534, 4.467, 9.643], [1.506, 11.548, 3.31], [4.398, 1.118, 6.665]], "Sb": [[7.283, 3.61, 12.683], [3.078, 13.072, 12.236], [13.907, 1.098, 13.456], [5.9, 11.371, 13.173], [4.693, 4.806, 4.991], [2.405, 1.54, 12.656], [5.174, 10.476, 10.425], [4.91, 3.355, 11.012]], "Si": [[2.583, 1.292, 3.199], [13.486, 2.641, 1.142], [9.601, 11.524, 11.861], [4.3, 3.726, 1.133], [4.322, 3.452, 7.236], [4.355, 2.843, 3.275], [2.254, 5.697, 4.933], [3.147, 12.48, 4.849], [1.892, 6.72, 1.179], [2.563, 0.281, 5.322], [3.505, 14.28, 1.509], [14.248, 13.428, 0.552], [8.065, 9.926, 12.592], [2.116, 4.426, 0.853], [2.062, 12.868, 0.228], [6.487, 1.434, 13.861], [2.314, 7.472, 3.425], [4.226, 1.61, 0.113], [1.046, 2.94, 2.346]], "Te": [[7.036, 10.763, 5.537], [2.093, 10.499, 1.006], [6.654, 13.964, 12.141], [6.942, 8.243, 10.944], [12.655, 5.699, 7.258], [2.152, 3.968, 8.45], [12.55, 1.86, 9.089], [12.094, 10.485, 2.429], [6.293, 4.155, 8.736], [2.644, 11.034, 6.863], [10.317, 4.855, 14.091], [0.788, 12.72, 10.571], [9.383, 8.255, 13.975], [8.051, 9.215, 3.234], [10.768, 13.733, 5.581], [4.513, 8.638, 3.58], [12.355, 12.371, 9.089], [14.116, 13.53, 3.078], [3.027, 9.598, 12.146], [9.488, 3.224, 5.947], [4.524, 14.23, 8.974], [8.208, 11.356, 8.678], [11.586, 9.824, 6.094], [0.574, 9.029, 4.445], [0.522, 0.099, 6.776], [7.77, 4.622, 2.86], [10.9, 8.232, 10.08], [11.674, 2.071, 2.788], [13.838, 5.187, 11.909], [13.242, 9.689, 12.596], [8.547, 0.757, 9.09], [0.261, 4.187, 4.427], [9.893, 4.826, 10.212], [11.221, 6.35, 3.777], [5.888, 7.539, 0.268], [6.771, 0.512, 5.515], [10.492, 1.129, 12.787], [8.134, 1.006, 1.369], [10.131, 12.305, 14.312], [0.561, 8.442, 8.776], [5.578, 12.832, 1.88], [8.284, 7.089, 6.861], [13.853, 7.143, 0.681], [4.607, 7.629, 8.03], [3.41, 5.805, 11.519]]}}, "run_times": ["melt and quench on a learned NEP in LAMMPS, and an anneal on PET-MAD-S 1.6, 6 runs (98 to 102 atoms): 966 to 1,303 s each on 4 vCPUs (AMD EPYC, Intel Xeon).", "r²SCAN+rVV10 relaxation in VASP, 6 runs (98 to 102 atoms): 308 to 1,407 s each on 16 vCPUs (AMD EPYC, Intel Xeon).", "r²SCAN response to a field in VASP, 3 runs (98 to 102 atoms): 1,467 to 2,914 s each on 16 vCPUs (AMD EPYC, Intel Xeon).", "r²SCAN+rVV10 elastic constants in VASP, 6 runs (98 to 102 atoms): 600 to 1,476 s each on 16 vCPUs (AMD EPYC, Intel Xeon).", "HSE06 levels in VASP, 4 runs (98 to 102 atoms): 138 to 203 s each on 16 vCPUs (AMD EPYC, Intel Xeon).", "r²SCAN optical spectrum in VASP, 4 runs (98 to 102 atoms): 424 to 603 s each on 16 vCPUs (AMD EPYC).", "r²SCAN+rVV10 force constants in VASP, 2 runs (98 to 102 atoms): 377 to 485 s each on 16 vCPUs (AMD EPYC, Intel Xeon).", "r²SCAN response to a field in VASP, with no result: 56 s on 16 vCPUs (Intel Xeon)."]}